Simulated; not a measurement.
{"formula": "SrAu2Ga2", "space_group": "P4/nmm", "property": "phonon-limited electrical resistivity", "method": {"name": "Harmonic phonons and their coupling to the electrons by linear response in PBEsol, with spin–orbit coupling, and then the Boltzmann equation, whose result our own script scales to the converged plasma energy", "program": "dft", "known_error": "In our tests on 16 heavy metals it gave 0.6 to 1.3 times the measured resistivities, and typically 0.85 times."}, "notes": ["The mesh of phonons stands for a supercell 13 Å wide. The electrons' smearing of 0.4 eV, with which the phonons were calculated, can hide a weak charge-density wave. For the sums over the Fermi surface, the phonons and their coupling were interpolated onto a much denser mesh.", "The resistivity that is given without an axis is the inverse of the conductivity's mean over directions, the mean free path is a mean too, and the plasma energy a root mean square.", "In our tests on 19 superconductors, which were without spin–orbit coupling, λ in PBEsol missed the value inferred from experiment by a factor of 1.4 on average.", "It's in PBEsol since we don't run r²SCAN's linear response with spin–orbit coupling."], "caution": "Some of these results are doubtful; see the notes after them.", "structure": {"origin_choice": 2, "cell": {"a": 4.512, "c": 10.5}, "sites": [["Sr", "2c", 0.25, 0.25, 0.2509], ["Au", "2a", 0.75, 0.25, 0], ["Au", "2c", 0.25, 0.25, 0.6286], ["Ga", "2b", 0.75, 0.25, 0.5], ["Ga", "2c", 0.25, 0.25, 0.8742]], "relaxed_in": "r²SCAN", "starting_structure": "a calculated one from the Materials Project"}, "values": {"resistivity_300K_microohm_cm": 35, "resistivity_by_axis_300K_microohm_cm": {"a": 27, "c": 84}, "resistivity_rise_300K_percent_per_K": 0.34, "resistivity_77K_microohm_cm": 7.9, "resistivity_of_8nm_wire_along_best_of_three_axes_300K_microohm_cm": 38, "current_weighted_mean_free_path_300K_nm": 4.3, "drude_lifetime_300K_fs": 6.1, "electronic_thermal_conductivity_by_wiedemann_franz_300K_W_per_m_K": 21, "plasma_energy_eV": 4.8, "plasma_energy_by_axis_eV": {"a": 5.4, "c": 3.1}, "root_mean_square_fermi_speed_1e6_m_per_s": 0.65, "states_of_both_spins_at_fermi_level_per_eV_per_atom": 0.43, "electron_phonon_coupling_lambda": 0.68, "transport_electron_phonon_coupling": 0.68, "phonon_energy_below_which_half_of_the_transport_coupling_lies_meV": 5.6, "phonon_energy_below_which_half_of_the_resistivity_at_77K_lies_meV": 4.7}, "ground_state": {"method": "r²SCAN", "program": "dft", "energy_above_hull_meV_per_atom": 0, "magnetic_order": "none"}, "notes_on_the_results": {"notes": ["The values aren't for the structure given, but for the one to which it relaxes again in PBEsol without spin–orbit coupling, where its volume is 2.2% smaller.", "In μΩ cm, the resistivity is 1207 times the transport coupling, λ_tr, over the square of the plasma energy in eV, times 0.99 for how fully 300 K excites the phonons, and times 0.98 for the rest: the current favours the states that scatter least, and the bands change within kT of the Fermi level. The rise with temperature and the value at 77 K are by Ziman's formula, which at 77 K lay 10 to 80% above the full Boltzmann equation in our tests.", "The wire is a square one along a, the best of three directions at right angles, whose walls scatter every electron diffusely. Wires in other directions may differ: in our two tests on cubic metals, they gave up to 7% more in NiAl, and about twice as much in ReO₃.", "The mean free path isn't scaled to the converged plasma energy, and its convergence with the mesh for the Fermi surface wasn't checked. With an eighth of the points on the mesh for the Fermi surface, the resistivity comes out within 1%, and changes by up to 3% along single directions, and the wire's differs by under 1%. The full mesh's density of states is within 3% of the converged one. The phonons' own mesh wasn't refined. At q = (0, 0, 0.5), q = (0.5, 0, 0.5) and q = (0.5, 0.5, 0.5) in the reciprocal axes of the cell that is given, where a distortion would double the primitive cell, the phonons are merely interpolated, so an instability there could be missed."]}, "run_times": {"this_property": ["PBEsol single point, 2 runs (10 atoms): 9 s (75 k-points) and 17 s (432 k-points) on 4 vCPUs (AMD EPYC).", "PBEsol relaxation (10 atoms, 192 k-points, 5 steps): 16 s on 4 vCPUs (AMD EPYC).", "PBEsol+SOC DFPT electron–phonon coupling with its ground state, Boltzmann resistivity and Eliashberg equations (10 atoms, 216 k-points, 8-point q-mesh, 4,096-point fine k- and q-mesh): 2.6 h on 60 vCPUs (Intel Xeon).", "Together these used 158 vCPU-hours."]}}